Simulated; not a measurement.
{"formula": "SrNi2P", "space_group": "R-3m", "property": "electric field gradients and quadrupole couplings", "method": {"name": "r²SCAN", "program": "our DFT code", "known_error": "In our tests on 74 crystals, 83 quadrupole couplings of various elements lay typically 10% from the measured ones, and within 25% four times in five, though small ones can be far off."}, "notes": ["The gradients are for atoms at rest. Vzz is the tensor's principal value of largest size. A coupling is the size of eQVzz/h, for the isotope's tabulated quadrupole moment Q (Stone, IAEA, INDC(NDS)-0833, 2021).", "The gradient at Ni is less sure than the known error says. In our repeats of gradients over 0.3 × 10²¹ V/m² that passed our other checks, our DFT code's and VASP's sizes differed by over a quarter at 17 of 48 sites of Ni and 12 of 44 of Ir, against 4% of all others."], "caution": "Some of these results are doubtful; see the notes after them.", "values": {"sites": {"Sr": {"Vzz_1e21_V_per_m2": -8.82, "asymmetry": 0.0, "isotope": "87Sr", "quadrupole_coupling_size_MHz": 65.1, "highest_NQR_line_MHz": 10.8}, "Ni": {"Vzz_1e21_V_per_m2": 4.51, "asymmetry": 0.0, "Vzz_axis": "along c", "isotope": "61Ni", "quadrupole_coupling_size_MHz": 17.7, "highest_NQR_line_MHz": 8.83}, "P": {"Vzz_1e21_V_per_m2": 2.92, "asymmetry": 0.0}}}, "structure": {"cell": {"a": 3.92, "c": 15.623}, "sites": [["Sr", "3a", 0, 0, 0], ["Ni", "6c", 0, 0, 0.1912], ["P", "3b", 0, 0, 0.5]], "relaxed_in": "r²SCAN", "starting_structure": "a calculated one from the Alexandria database"}, "ground_state": {"method": "r²SCAN", "program": "our DFT code", "energy_above_hull_meV_per_atom": 134, "magnetic_order": "none"}, "notes_on_the_results": {"notes": ["By Löwdin's projections, Ni's d orbitals hold 8.94 electrons, and dxy + dx²−y² − (dxz + dyz)/2 − dz² is −0.15, with z along the axis of Vzz. These counts move charge from anions to cations, so they compare only between sites with like neighbours, and to about 0.03 electron. A positive imbalance makes Vzz more positive, but uneven p orbitals, which aren't counted, often outweigh it.", "At Sr and P, a coarser mesh of k-points may change the gradient by up to a quarter, or by 0.04 × 10²¹ V/m² where it is small."]}, "run_times": {"this_property": ["Our DFT code, r²SCAN single point with electric field gradients, 2 runs (4 atoms): 8 s (6,615 k-points) and 20 s (16,384 k-points) on 16 vCPUs (AMD EPYC).", "Our DFT code, r²SCAN single point (4 atoms, 4,000 k-points): 28 s on 4 vCPUs (AMD EPYC).", "Together these used 9.3 vCPU-minutes."]}}